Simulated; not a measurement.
{"formula": "Pt7ZnBi2P2", "space_group": "I4/mmm", "property": "relaxed structure and formation energy", "method": {"name": "r²SCAN", "program": "dft", "known_error": "On compounds other than oxides and halides in our tests, it missed measured formation enthalpies by 0.06 eV per atom and volumes by 1.6% on average. Its competing phases and elements may have used any of our builds. Put on one zero, their energies agreed within 0.13 meV per atom in nine of ten, but about one magnetic run in fifty ended in another state."}, "notes": ["A learned potential took the relaxation's first steps, and DFT finished it. No distortion of lower symmetry was looked for, except any that an order of spins or orbitals brings, so the crystal may be unstable against one.", "The values with spin–orbit coupling rest on a further run, with no atom moved. All the others leave it out. In our tests on four compounds of Pb, formation energies lay 0.12 eV per atom below measured enthalpies on average without the coupling, and 0.03 below with it.", "The hull is built from a list of measured and predicted phases of these elements, in the same method. Most of those were relaxed by a learned potential and then loosely by DFT, which in a few left the potential's cell as it was.", "In our tests the cohesive energies of 22 transition metals missed by 0.4 eV per atom on average, and a compound carries its elements' errors in proportion.", "Without spin–orbit coupling, which lowers free atoms of Tl, Pb, Bi and Po, the cohesive energy is too high.", "The states at the Fermi level are averaged over about 0.1 eV.", "A label such as Pt1 counts that element's sites, in the structure's order.", "Our list of phases has no other structure of this formula, so none was compared."], "values": {"formation_energy_eV_per_atom": -0.455, "energy_above_hull_meV_per_atom": 0, "cohesive_energy_eV_per_atom": 4.84, "band_gap_eV": 0.0, "states_at_fermi_level_per_eV_per_atom": 0.5, "unenhanced_sommerfeld_coefficient_mJ_per_K2_per_mol_of_atoms": 1.19, "density_g_per_cm3": 14.16, "volume_Å3_per_atom": 18.67, "magnetic_order": "none", "formation_energy_with_spin_orbit_eV_per_atom": -0.401, "band_gap_with_spin_orbit_eV": 0.0, "states_at_fermi_level_with_spin_orbit_per_eV_per_atom": 0.53, "dimensions_of_bonding": 3, "is_polar": false, "nearest_neighbours_Å": {"Pt–P": 2.29, "Pt–Zn": 2.78, "Pt–Bi": 2.82}, "neighbours": {"Pt1": "4 Zn at 2.78 Å and 8 Pt at 2.82 Å [cuboctahedron]", "Pt2": "1 P at 2.29 Å and 5 Bi (4 at 2.82 and 1 at 2.86 Å)", "Pt3": "2 P at 2.34 Å (114° apart), 6 Pt (4 at 2.78 and 2 at 2.82 Å) and 2 Zn at 2.82 Å", "Zn": "12 Pt (4 at 2.78 and 8 at 2.82 Å) [cuboctahedron]", "Bi": "5 Pt (4 at 2.82 and 1 at 2.86 Å) [square pyramid]", "P": "5 Pt (1 at 2.29 and 4 at 2.34 Å)"}, "shortest_distances_of_other_pairs_Å": {"Bi–Bi": 3.64, "Zn–Zn": 3.92}, "lowest_mixture_of_other_formulas": [{"formula": "Pt5ZnP", "space_group": "P4/mmm", "share_of_atoms": 0.5, "formation_energy_eV_per_atom": -0.468, "structure_is_from": "the Materials Project"}, {"formula": "PtBi", "space_group": "P6_3/mmc", "share_of_atoms": 0.333, "formation_energy_eV_per_atom": -0.277, "structure_is_from": "the Materials Project"}, {"formula": "PtP2", "space_group": "Pa-3", "share_of_atoms": 0.143, "formation_energy_eV_per_atom": -0.794, "structure_is_from": "the Materials Project"}, {"formula": "PtZn", "space_group": "P4/mmm", "share_of_atoms": 0.024, "formation_energy_eV_per_atom": -0.632, "structure_is_from": "the Materials Project"}], "energy_above_that_mixture_meV_per_atom": 0}, "structure": {"cell": {"a": 3.925, "c": 29.091}, "sites": [["Pt", "2a", 0, 0, 0], ["Pt", "4e", 0, 0, 0.1923], ["Pt", "8g", 0, 0.5, 0.0694], ["Zn", "2b", 0, 0, 0.5], ["Bi", "4e", 0, 0, 0.2905], ["P", "4e", 0, 0, 0.1135]], "relaxed_in": "r²SCAN", "before_relaxation": {"source": "a calculated one from the Alexandria database", "space_group": "I4/mmm", "cell": {"a": 3.962, "c": 29.31}, "sites": [["Pt", "2a", 0, 0, 0], ["Pt", "4e", 0, 0, 0.192], ["Pt", "8g", 0, 0.5, 0.0695], ["Zn", "2b", 0, 0, 0.5], ["Bi", "4e", 0, 0, 0.2904], ["P", "4e", 0, 0, 0.1133]]}}, "notes_on_the_results": {"notes": ["The formation energy is relative to fcc Pt, hcp Zn, rhombohedral Bi and black P (measured enthalpies usually start from red P or else from white P, which lies higher).", "The relaxed crystal is itself among the listed phases, one from Alexandria.", "No lower state came from starting with parallel spins."]}, "run_times": {"relaxation_and_ground_state": ["The learned potential PET-MAD, first guess at the structure, which DFT may not use (12 atoms): 15 s on 4 vCPUs (AMD EPYC).", "r²SCAN single point, 5 runs (12 atoms): from 12 s (243 k-points, light settings) to 24 s (400 k-points) on 4 vCPUs (AMD EPYC), summing to 93 s.", "r²SCAN relaxation (12 atoms, 200 k-points, 6 steps): 11 s on 16 vCPUs (AMD EPYC).", "r²SCAN single point with band energies (12 atoms, 200 k-points, bands at 119 k-points): 13 s on 16 vCPUs (AMD EPYC).", "r²SCAN single point with density of states (12 atoms, 81 k-points, 648-point k-mesh for the density of states): 20 s on 4 vCPUs (AMD EPYC).", "r²SCAN+SOC single point with density of states (12 atoms, 81 k-points, 648-point k-mesh for the density of states): 23 s on 16 vCPUs (AMD EPYC).", "Together these used 21 vCPU-minutes."]}}